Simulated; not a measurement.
{"formula": "CuCdSnO4", "space_group": "Imma", "property": "relaxed structure and formation energy", "method": {"name": "r²SCAN+U (U = 3 eV on Cu)", "program": "dft", "known_error": "On oxides, oxysalts and halides of mono- and divalent Cu in our tests, each left out of the fit of its elements' energies, it missed measured formation enthalpies by 0.02 eV per atom on average. Its competing phases and elements may have used any of our builds. Put on one zero, their energies agreed within 0.13 meV per atom in nine of ten, but about one magnetic run in fifty ended in another state."}, "notes": ["A learned potential took the relaxation's first steps, and DFT finished it. No distortion of lower symmetry was looked for, except any that an order of spins or orbitals brings, so the crystal may be unstable against one.", "The values with spin–orbit coupling rest on a further run, with no atom moved and the spins started along c. All the others leave it out.", "The hull is built from a list of measured and predicted phases of these elements, in the same method. Most of those were relaxed by a learned potential and then loosely by DFT, which in a few left the potential's cell as it was.", "The energies of the metals with a U, and of O₂, F₂ and Cl₂, each have a shift that is fitted to measured formation enthalpies.", "A label such as O1 counts that element's sites, in the structure's order.", "Our list of phases has no other structure of this formula, so none was compared.", "Its gap is called direct or indirect in the zone of the magnetic cell, which is twice as large as the crystal's primitive cell and folds its bands.", "In our tests on ten oxides and oxychlorides of divalent Cu, the gap in r²SCAN with a U missed measured ones by 0.4 eV on average, and was from 1.0 too narrow to 0.4 too wide.", "r²SCAN+U can choose the wrong magnetic order, or give one to a crystal that really has none."], "caution": "Some of these results are doubtful; see the notes after them.", "structure": {"cell": {"a": 5.939, "b": 6.261, "c": 9.612}, "sites": [["Cu", "4c", 0.25, 0.25, 0.25], ["Cd", "4e", 0, 0.25, 0.6576], ["Sn", "4a", 0, 0, 0], ["O", "8h", 0, 0.0406, 0.216], ["O", "8i", 0.227, 0.25, 0.9917]], "relaxed_in": "r²SCAN+U (U = 3 eV on Cu)", "before_relaxation": {"source": "a calculated one from the Alexandria database", "space_group": "Imma", "cell": {"a": 6.011, "b": 6.332, "c": 9.832}, "sites": [["Cu", "4c", 0.25, 0.25, 0.25], ["Cd", "4e", 0, 0.25, 0.659], ["Sn", "4a", 0, 0, 0], ["O", "8h", 0, 0.0428, 0.2153], ["O", "8i", 0.2275, 0.25, 0.9897]]}}, "values": {"formation_energy_eV_per_atom": -1.449, "energy_above_hull_meV_per_atom": 21, "band_gap_eV": 1.51, "gap_is_direct": true, "least_direct_gap_eV": 1.51, "density_g_per_cm3": 6.67, "volume_Å3_per_atom": 12.77, "magnetic_order": "antiferromagnetic", "kind_of_order_is_decided_in_this_method": true, "net_moment_μB_per_formula_unit": 0.0, "formation_energy_with_spin_orbit_eV_per_atom": -1.445, "band_gap_with_spin_orbit_eV": 1.51, "dimensions_of_bonding": 3, "is_polar": false, "nearest_neighbours_Å": {"Cu–O": 2.01, "Sn–O": 2.07, "Cd–O": 2.17}, "neighbours": {"Cu": "6 O (4 at 2.01 and 2 at 2.49 Å) [CuO₆ octahedron, uneven bonds, angles 78 to 102°]", "Cd": "4 O (2 at 2.17 and 2 at 2.19 Å) [CdO₄ tetrahedron, angles 97 to 113°]", "Sn": "6 O (4 at 2.07 and 2 at 2.09 Å) [SnO₆ octahedron, angles 81 to 99°]", "O1": "2 Cu at 2.01 Å, 1 Sn at 2.09 Å and 1 Cd at 2.19 Å", "O2": "2 Sn at 2.07 Å, 1 Cd at 2.17 Å and 1 Cu at 2.49 Å"}, "shortest_distances_of_other_pairs_Å": {"Cu–Cu": 2.97, "Sn–Sn": 3.13, "Cu–Sn": 3.23, "Cd–Cd": 3.46, "Cu–Cd": 3.58, "Cd–Sn": 3.64}, "lowest_mixture_of_other_formulas": [{"formula": "Cd2SnO4", "space_group": "Pbam", "share_of_atoms": 0.5, "formation_energy_eV_per_atom": -1.634, "structure_is_from": "the Materials Project"}, {"formula": "CuO", "space_group": "C2/c", "share_of_atoms": 0.286, "formation_energy_eV_per_atom": -0.813, "structure_is_from": "the Materials Project"}, {"formula": "SnO2", "space_group": "P4_2/mnm", "share_of_atoms": 0.214, "formation_energy_eV_per_atom": -1.968, "structure_is_from": "the Materials Project"}], "energy_above_that_mixture_meV_per_atom": 21}, "notes_on_the_results": {"notes": ["Through its 6 O, Cu shares edges with 2 Cu and 4 Sn, and corners with 6 Cd. Through its 4 O, Cd shares corners with 6 Cu and 6 Sn. Through its 6 O, Sn shares edges with 4 Cu and 2 Sn, and corners with 6 Cd.", "The formation energy is relative to Cu's fitted energy, hcp Cd, grey Sn and O₂'s fitted energy.", "Occupations of the d shells' natural orbitals, out of 1 for each spin, with U = 3 eV on Cu: Cu, majority 1.00 × 3, 0.99 × 2 and minority 1.00 × 3, 0.99, 0.33.", "The electrons with a U may settle in several states, and this is the lowest that a search found in this cell."]}, "run_times": {"relaxation_and_ground_state": ["The learned potential PET-MAD, first guess at the structure, which DFT may not use (14 atoms): 9 s on 4 vCPUs (Intel Xeon).", "r²SCAN+U single point, 16 runs: from 6 s (14 atoms, 32 k-points, light settings) to 40 s (28 atoms, 18 k-points, spin-polarised, light settings) on 4 vCPUs (Intel Xeon), summing to 6.0 min.", "r²SCAN+U single point, 4 runs (spin-polarised): from 12 s (14 atoms, 240 k-points) to 44 s (28 atoms, 128 k-points) on 16 vCPUs (Intel Xeon), summing to 99 s.", "r²SCAN+U search for the lowest filling of the orbitals, 2 runs (spin-polarised, light settings): 20 s (14 atoms, 16 k-points) and 2.1 min (28 atoms, 8 k-points) on 4 vCPUs (Intel Xeon).", "r²SCAN+U relaxation (14 atoms, 48 k-points, spin-polarised, 6 steps): 14 s on 16 vCPUs (Intel Xeon).", "r²SCAN+U single point with band energies, 3 runs (28 atoms, spin-polarised): from 26 s (18 k-points, bands at 9 k-points) to 74 s (128 k-points, bands at 28 k-points) on 16 vCPUs (Intel Xeon), summing to 2.8 min.", "r²SCAN+U+SOC single point with band energies (28 atoms, 18 k-points, bands at 9 k-points): 2.2 min on 16 vCPUs (Intel Xeon).", "Together these used 2.4 vCPU-hours."]}}